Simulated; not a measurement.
{"formula": "CsMnTiS3", "space_group": "P-1", "property": "effective masses", "method": {"name": "r²SCAN without spin–orbit coupling or phonons, as the bare bands' conductivity masses, averaged over each edge's carriers at 300 K", "program": "The DFT code and BoltzTraP2 26.3.1", "known_error": "We have no test on magnets or on bands as narrow as its holes', whose masses depend strongly on the functional, and whose real carriers often hop as small polarons."}, "notes": ["A carrier's mass is the harmonic mean over directions.", "The distance to the next band is the least at one k-point, among the states within 0.1 eV of the edge.", "A density-of-states mass is that of one band with both spins which would hold as many carriers.", "The moments are held in their order, which a real crystal may have lost at 300 K. Another order, even of nearly the same energy, can halve or double a heavy mass.", "Values are capped at 50 mₑ. A heavier mass is only rough, and the interpolation's noise can make it far too light.", "Coordinates of k are in the reciprocal axes of the conventional cell.", "The remaining notes are on the crystal's structure and ground state.", "r²SCAN can choose the wrong magnetic order, or give one to a crystal that really has none."], "caution": "Some of these results are doubtful; see the notes after them.", "structure": {"cell": {"a": 7.491, "b": 8.011, "c": 10.583, "alpha": 85.6, "beta": 69.33, "gamma": 76.79}, "sites": [["Cs", "2i", 0.2456, 0.517, 0.2494], ["Cs", "2i", 0.2537, 0.4831, 0.749], ["Mn", "2i", 0.1117, 0.0666, 0.2548], ["Mn", "2i", 0.3888, 0.9283, 0.7602], ["Ti", "1a", 0, 0, 0], ["Ti", "1d", 0.5, 0, 0], ["Ti", "2i", 0.2539, 0.0027, 0.4892], ["S", "2i", 0.037, 0.7874, 0.5421], ["S", "2i", 0.0988, 0.1047, 0.7499], ["S", "2i", 0.1749, 0.2091, 0.0481], ["S", "2i", 0.3241, 0.7815, 0.9598], ["S", "2i", 0.4062, 0.8888, 0.2487], ["S", "2i", 0.4673, 0.2093, 0.4503]], "relaxed_in": "r²SCAN", "starting_structure": "a calculated one from the Alexandria database"}, "values": {"electron_mass_mₑ": 1.4, "electron_masses_by_direction_mₑ": {"along a": 0.48, "normal to the ab plane": 19, "normal to the ac plane": "over 50"}, "electron_density_of_states_mass_mₑ": 3.2, "effective_density_of_conduction_states_at_300_K_per_cm3": 1.4e+20, "conduction_bottom_at": "zone-boundary point k = (0, 0.5, 0)", "distance_to_the_next_conduction_band_of_its_spin_eV": 0.12, "distance_to_the_conduction_bottom_of_the_other_spin_eV": 0.03, "hole_mass_mₑ": 7.7, "hole_masses_by_direction_mₑ": {"at 14° from a": 4.8, "at 14° from the normal to the ab plane": 5.7, "at 2° from the normal to the ac plane": "over 50"}, "hole_density_of_states_mass_mₑ": 6.6, "effective_density_of_valence_states_at_300_K_per_cm3": 4.2e+20, "valence_top_at": "near k = (0.44, 0.11, 0.29)", "distance_to_the_next_valence_band_of_its_spin_eV": 0.07, "distance_to_the_valence_top_of_the_other_spin_eV": 0.05}, "ground_state": {"method": "r²SCAN", "program": "dft", "energy_above_hull_meV_per_atom": 61, "magnetic_order": "ferrimagnetic", "kind_of_order_is_decided_in_this_method": false}, "notes_on_the_results": {"notes": ["Electrons, whose edge lies at the zone-boundary point k = (0, 0.5, 0): 0.48 mₑ along a, 19.4 normal to the ab plane and 250 normal to the ac plane, with a harmonic mean of 1.41. Their density-of-states mass, that of one band with both spins which would hold as many carriers as all their valleys do, is 3.19 mₑ. At the edge's own wavevector, the next band of its spin lies 0.44 eV higher. Among the states within 0.1 eV of the edge, that vertical distance falls to about 0.12 eV. The other spin's edge lies about 0.03 eV higher.", "Holes, whose edge lies at a point near k = (0.44, 0.11, 0.29): 4.81 mₑ at 14° from a, 5.66 at 14° from the normal to the ab plane and 210 at 2° from the normal to the ac plane, with a harmonic mean of 7.71. Their density-of-states mass, that of one band with both spins which would hold as many carriers as all their valleys do, is 6.58 mₑ. At the edge's own wavevector, the next band of its spin lies 0.19 eV lower. Among the states within 0.1 eV of the edge, that vertical distance falls to about 0.07 eV. The other spin's edge lies about 0.05 eV lower.", "HSE06 puts the valence top at zone-boundary point k = (0, 0.5, −0.5), so the holes' masses may differ from these.", "The gap of these bands, 0.33 eV, is well under HSE06's, 1.76, but HSE06 can overstate the gaps of such compounds, so either may be the nearer.", "The real crystal may be a metal, without these band edges.", "The remaining notes are on the crystal's structure and ground state.", "The crystal's relaxation began in space group Cmcm with 12 atoms in the primitive cell, and didn't keep that symmetry.", "The magnetic order is undecided, since the runs disagree on how the lowest states rank.", "Against the structure on which the magnetic orders were first compared, the lowest one's relaxation strains the crystal by up to 1.0% and shifts atoms by up to 0.11 Å.", "Without a U, the gap in r²SCAN of a compound with moments on an open d shell can be several times too narrow."]}, "run_times": {"this_property": ["r²SCAN single point with band energies, 6 runs (24 atoms, 160 k-points, spin-polarised): from 40 s (bands at 1 k-point) to 3.4 min (bands at 291 k-points) on 16 vCPUs, summing to 13 min.", "BoltzTraP2, band interpolation and Boltzmann transport (24 atoms, 11 bands, 577 irreducible k-points): 8 s on 4 vCPUs (Intel Xeon).", "Together these used 3.6 vCPU-hours."]}}